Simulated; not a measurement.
{"formula": "NiPtSi2", "space_group": "P2_1/m", "property": "phonon-limited electrical resistivity", "method": {"name": "Harmonic phonons and their coupling to the electrons by linear response in PBEsol, with spin–orbit coupling, and then the Boltzmann equation, whose result our own script scales to the converged plasma energy", "program": "dft", "known_error": "In our tests on 16 heavy metals it gave 0.6 to 1.3 times the measured resistivities, and typically 0.85 times."}, "notes": ["The resistivity is the ordered model's. Scattering by disorder is left out, and can far outweigh the phonons', so the disordered alloy's may be many times higher.", "The mesh of phonons stands for a supercell 12 Å wide. The electrons' smearing of 0.4 eV, with which the phonons were calculated, can hide a weak charge-density wave. For the sums over the Fermi surface, the phonons and their coupling were interpolated onto a much denser mesh.", "The resistivity that is given without an axis is the inverse of the conductivity's mean over directions, the mean free path is a mean too, and the plasma energy a root mean square.", "In our tests on 19 superconductors, which were without spin–orbit coupling, λ in PBEsol missed the value inferred from experiment by a factor of 1.4 on average.", "It's in PBEsol since the DFT code's linear response in r²SCAN doesn't take spin–orbit coupling."], "caution": "Some of these results are doubtful; see the notes after them.", "values": {"resistivity_300K_microohm_cm": 22, "principal_resistivity_300K_microohm_cm": [18, 22, 27], "directions_of_principal_resistivity": ["along b", "at 2° to a", "at 2° to c"], "resistivity_rise_300K_percent_per_K": 0.38, "resistivity_77K_microohm_cm": 3.1, "resistivity_of_8nm_wire_along_best_of_three_axes_300K_microohm_cm": 33, "current_weighted_mean_free_path_300K_nm": 7.2, "drude_lifetime_300K_fs": 11, "electronic_thermal_conductivity_by_wiedemann_franz_300K_W_per_m_K": 34, "plasma_energy_eV": 4.5, "principal_plasma_energy_eV": [4.0, 4.6, 5.0], "directions_of_principal_plasma_energy": ["at 1° to c", "at 1° to a", "along b"], "root_mean_square_fermi_speed_1e6_m_per_s": 0.5, "states_of_both_spins_at_fermi_level_per_eV_per_atom": 0.42, "electron_phonon_coupling_lambda": 0.39, "transport_electron_phonon_coupling": 0.45, "phonon_energy_below_which_half_of_the_transport_coupling_lies_meV": 17, "phonon_energy_below_which_half_of_the_resistivity_at_77K_lies_meV": 14}, "structure": {"cell": {"a": 5.298, "b": 3.489, "c": 5.858, "beta": 90.32}, "sites": [["Ni", "2e", 0.0045, 0.25, 0.3078], ["Pt", "2e", 0.5011, 0.25, 0.1994], ["Si", "2e", 0.1608, 0.25, 0.918], ["Si", "2e", 0.7023, 0.25, 0.5812]], "relaxed_in": "r²SCAN", "starting_structure": "an ordered model of a disordered alloy, made by putting other elements into a structure from the Materials Project or the Crystallography Open Database and relaxing it with the learned potential PET-OMat"}, "ground_state": {"method": "r²SCAN", "program": "dft", "energy_above_hull_meV_per_atom": 0, "magnetic_order": "none"}, "notes_on_the_results": {"notes": ["The values aren't for the structure given, but for the one to which it relaxes again in PBEsol without spin–orbit coupling, where its volume is 1.0% smaller.", "The density of states is averaged over much less than 0.1 eV, and a mean over that range differs from it.", "In μΩ cm, the resistivity is 1207 times the transport coupling, λ_tr, over the square of the plasma energy in eV, times 0.93 for how fully 300 K excites the phonons, and times 0.89 for the rest: the current favours the states that scatter least, and the bands change within kT of the Fermi level. The rise with temperature and the value at 77 K are by Ziman's formula, which at 77 K lay 10 to 80% above the full Boltzmann equation in our tests.", "The wire is a square one along b, the best of three directions at right angles, whose walls scatter every electron diffusely. Wires in other directions may differ: in our two tests on cubic metals, they gave up to 7% more in NiAl, and about twice as much in ReO₃.", "The mean free path isn't scaled to the converged plasma energy, and its convergence with the mesh for the Fermi surface wasn't checked. With an eighth of the points on the mesh for the Fermi surface, the resistivity comes out 2% lower, and changes by up to 4% along single directions, and the wire's differs by 10%. The density of states on the mesh for the Fermi surface is 5% above the converged one, so λ is probably about as much too high. The figure that is given for the states at the Fermi level is the converged one, and not the mesh's. The phonons' own mesh wasn't refined. At q = (0, 0, 0.5), q = (0, 0.5, 0), q = (0.5, 0, 0), q = (0.5, 0, −0.5), q = (0.5, 0.5, 0) and q = (0.5, 0.5, −0.5) in the reciprocal axes of the cell that is given, where a distortion would double the primitive cell, the phonons are merely interpolated, so an instability there could be missed.", "The Fermi level lies on a narrow peak, where the density of states is 29% above its mean over about 0.2 eV either way. The smeared phonons don't feel that peak, and scattering would wash it out, so λ may be too high."]}, "run_times": {"this_property": ["PBEsol single point, 2 runs (8 atoms): 6 s (90 k-points) and 18 s (800 k-points) on 4 vCPUs (AMD EPYC).", "PBEsol relaxation (8 atoms, 350 k-points, 6 steps): 8 s on 16 vCPUs (AMD EPYC).", "PBEsol+SOC DFPT electron–phonon coupling with its ground state, Boltzmann resistivity and Eliashberg equations (8 atoms, 486 k-points, 18-point q-mesh, 9,216-point fine k- and q-mesh): 13 h on 60 vCPUs (Intel Xeon).", "Together these used 783 vCPU-hours."]}}